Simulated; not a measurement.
{"formula": "Ba3Al2P4", "space_group": "Pnma", "property": "surface energy and band edges", "of": {"face": "(0 1 1)", "termination": "Ba, with P at 0.33 Å beneath it as cut"}, "method": {"name": "r²SCAN+rVV10 on a slab, with HSE06 for the band edges that are marked so", "program": "dft", "known_error": "In our tests on ten faces, ionisation energies were on average 0.4 eV off in HSE06 and 0.8 in r²SCAN, and up to 1.1 and 1.7 too low (MgO), and seven faces' affinities 0.3 and 0.4 eV off on average, and up to 0.9 and 1.2; the surface energy is untested."}, "notes": ["The cut breaks 13.5 Ba–P (3.16 to 3.52 Å) and 3.4 Al–P (2.44 Å) bonds per nm², besides 3.4 Ba–P (4.07 Å) contacts, for the two new faces together.", "The slab is bare and stoichiometric. A learned potential (PET-OMat) chose its cut and starting positions, from which r²SCAN+rVV10 relaxed it, with its middle held. A reconstruction may have been missed.", "The remaining notes are on the crystal's structure and ground state.", "The gap in r²SCAN+rVV10 is typically 20 to 30% too narrow, by our tests."], "values": {"surface_energy_J_per_m2": 0.82, "ionisation_energy_eV": 2.95, "electron_affinity_eV": 1.39, "ionisation_energy_hse06_eV": 3.15, "electron_affinity_hse06_eV": 1.15, "gap_at_face_eV": 1.56, "tensile_surface_stress_averaged_over_directions_N_per_m": 0.3, "outer_atoms_move_out_from_slab_middle_A": {"Ba": -0.13}}, "structure": {"cell": {"a": 7.264, "b": 11.532, "c": 11.602}, "sites": [["Ba", "4c", 0.0963, 0.25, 0.2341], ["Ba", "8d", 0.0784, 0.0772, 0.8614], ["Al", "8d", 0.0582, 0.125, 0.536], ["P", "4c", 0.3074, 0.25, 0.4721], ["P", "4c", 0.4096, 0.25, 0.8308], ["P", "8d", 0.1531, 0.5568, 0.6128]], "relaxed_in": "r²SCAN+rVV10", "starting_structure": "a calculated one from the Materials Project", "slab": {"atoms": 108, "thickness_A": 24.5, "surface_cell": {"a": 7.26, "b": 16.36, "gamma": 90.0}}}, "ground_state": {"method": "r²SCAN+rVV10", "program": "dft", "energy_above_hull_meV_per_atom": 0, "magnetic_order": "none"}, "notes_on_the_results": {"notes": ["Another cut of this face gives 0.85 J/m².", "The remaining notes are on the crystal's structure and ground state.", "An estimate puts this formula's other structure higher. It rests on a stored DFT result in the DFT code's r²SCAN, shifted by a fit to the scale of the DFT code's r²SCAN+rVV10. Only the shift depends on a structure that a learned potential relaxed."]}, "run_times": {"this_property": ["The learned potential PET-OMat, first guess at the structure, which DFT may not use (36 atoms): 11 s on 4 vCPUs (AMD EPYC).", "The learned potential PET-OMat, screening and relaxations of candidate slabs, 4 runs: from 51 s (at most 128 atoms, 1 face) to 7.9 min (at most 128 atoms, 13 faces) on 16 vCPUs, summing to 12 min.", "r²SCAN+rVV10 relaxation in a fixed cell, 10 runs (cell with vacuum): from 25 s (36 atoms, 6 k-points, 5 steps) to 90 s (108 atoms, 4 k-points, 6 steps) on 16 vCPUs (AMD EPYC), summing to 7.6 min.", "r²SCAN+rVV10 single point, 17 runs: from 12 s (36 atoms, 18 k-points) to 64 s (108 atoms, 6 k-points, cell with vacuum) on 16 vCPUs (AMD EPYC), summing to 8.2 min.", "r²SCAN+rVV10 single point (36 atoms, 4 k-points, cell with vacuum): 35 s on 4 vCPUs (AMD EPYC).", "r²SCAN+rVV10 single point with band energies, 7 runs: from 9 s (36 atoms, 12 k-points, bands at 1 k-point) to 2.4 min (108 atoms, 6 k-points, bands at 14 k-points, cell with vacuum) on 16 vCPUs (AMD EPYC), summing to 11 min.", "HSE06 single point with band energies (36 atoms, 8 k-points, bands at 1 k-point): 32 s on 32 vCPUs (AMD EPYC).", "HSE06 single point, 5 runs (cell with vacuum): from 39 s (36 atoms, 4 k-points) to 1.9 min (72 atoms, 2 k-points) on 16 vCPUs (AMD EPYC), summing to 6.8 min.", "Together these used 12 vCPU-hours.", "These runs were for 5 cuts of its faces together."]}}